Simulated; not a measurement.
{"formula": "SrPd6Ag6", "space_group": "Immm", "property": "orbital make-up of the electronic states", "method": {"name": "r²SCAN, with Löwdin's projections of the states", "program": "our DFT code", "known_error": "In our tests on 61 crystals, our DFT code and VASP agreed within 0.05 eV on a centre and 1 point on a share nine times in ten, but another choice of orbitals often changes a share by 10 to 60% of itself, and typically moves a centre by 0.1 eV, or by 0.3 for an early metal's d and 0.7 for a metal's p."}, "notes": ["Our DFT code projects the states on free atoms' orbitals, made orthogonal by Löwdin's method, and our own script averages over energy, so counts and shares are approximate.", "A shell's centre is the mean energy of the middle 80% of its filled states, over all its element's atoms, and its marks are the means around their 10% and 90% points. Its count includes its share of the bonds, so a formally empty shell has one too.", "Energies are from the Fermi level, and states are counted down to −12 eV. A shell may have gaps between its marks, so its centre is a mean and needn't be a level. Weight in a distant band can pull a mark far out, and the centre too.", "Densities of states are of both spins, and are converged to about 5%, except beside narrow peaks and in dips. Those at the Fermi level are averaged over about 0.1 eV, so beside a steep edge they take in its tail.", "The rest of the states lies in shells that aren't named, such as most elements' outer s, or in no orbital, as between the atoms. Most metals' empty p shells aren't projected on, so their neighbours' counts and shares take in part of that weight.", "The empty d shell of Sr is projected on for the shares, and not for the counts.", "The d shell of Sr is wide enough to take in part of the neighbours' states, so its weight at the Fermi level can be too high."], "values": {"filled_shells": {"Pd 4d": {"electrons_per_atom": 9.5, "centre_eV": -2.34, "lower_mark_eV": -4.6, "upper_mark_eV": -0.9}, "Ag 4d": {"electrons_per_atom": 9.9, "centre_eV": -4.45, "lower_mark_eV": -5.4, "upper_mark_eV": -2.7}}, "states_at_the_fermi_level_per_eV_per_atom": 0.33, "mean_states_per_eV_per_atom_in_ranges_from_the_fermi_level": {"−1.5 to 0 eV": 1.07, "−0.3 to 0 eV": 0.37, "0 to 0.3 eV": 0.31, "0 to 1.5 eV": 0.31}, "shares_at_the_fermi_level_percent": {"Pd 4d": 55, "Ag 4d": 5, "Sr 4d": 5, "the rest": 35}, "states_at_the_fermi_level_per_eV_per_atom_of_its_element": {"Sr 4d": 0.19, "Pd 4d": 0.39, "Ag 4d": 0.039}}, "structure": {"cell": {"a": 5.347, "b": 9.297, "c": 9.321}, "sites": [["Sr", "2a", 0, 0, 0], ["Pd", "4j", 0.5, 0, 0.2256], ["Pd", "8k", 0.25, 0.25, 0.25], ["Ag", "4g", 0, 0.353, 0], ["Ag", "4h", 0, 0.2869, 0.5], ["Ag", "4i", 0, 0, 0.3496]], "relaxed_in": "r²SCAN", "starting_structure": "a calculated one from the Alexandria database"}, "ground_state": {"method": "r²SCAN", "program": "our DFT code", "energy_above_hull_meV_per_atom": 13, "magnetic_order": "none"}, "notes_on_the_results": {"notes": ["Within 1.5 eV of the Fermi level the density of states, per eV and atom and averaged over about 0.1 eV, is highest (1.87) at −1.40 eV. Within 1.5 eV of the Fermi level it is lowest (0.28) at +0.85 eV."]}, "run_times": {"this_property": ["Our DFT code, r²SCAN single point with density of states, 2 runs (13 atoms, 8×8×8 k-mesh, 14×14×14 k-mesh for the density of states): 45 s to 1.8 min each on 16 vCPUs.", "Of these, the runs added for the analysis of the shells (methods run: r²SCAN) used 28 vCPU-minutes.", "Of these, the runs added for the analysis of the Fermi level (methods run: r²SCAN) used 12 vCPU-minutes.", "A calculation may also rest on runs that weren't added for it."]}}